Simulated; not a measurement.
{"property": "XPS core-level shifts at a defect", "host": "germanium", "formula": "Ge", "space_group": "Fd-3m", "defect": "Ga on a site of Ge next to S on a site of Ge", "symbol": "Ga_Ge–S_Ge(+1)", "charge": 1, "series": ["Core-level shifts of Ga in germanium", "Core-level shifts of S in germanium", "Core-level shifts of the host's atoms around a guest on a site of Ge next to S on a site of Ge in germanium"], "method": "Every value is calculated by DFT, and not measured, in the plane-wave PAW program VASP 6.6.1. The cell has 216 sites, on the measured lattice (at 298 K, doi:10.1107/S0021889875010965), with one mean-value k-point, a cutoff of 410 eV, a finer grid for the density than usual and the PAW files Ga_d_GW, Ge_GW and S_GW. The Ge that gets a hole has Ge_d_GW instead, whose d shell is in the valence, both with the hole and without, but not in the relaxation or the table of atoms. The start is the lowest state of this charge in an earlier search of many sites, shapes and spins, in r²SCAN and HSE06. Its relaxation is in the meta-GGA r²SCAN, as a closed shell. That state's bonds, charges and core levels are used to choose at most three atoms, within 5.5 Å of the defect. On that structure, r²SCAN, the screened hybrid HSE06 and the GGA PBEsol give each one's binding energy as the difference of two total energies (ΔSCF), without and with a whole core hole. Its electron leaves the cell, the valence electrons relax, and the atoms and the other core electrons are held. The hole has no spin, and there is no spin–orbit coupling. Such an energy holds a constant of the PAW file, so only its shift is given, from a reference in the same supercell. Our own code aligns each cell with the perfect one by its far atoms' core levels, and takes out the potential of a charged defect's images, as Kumagai and Oba's point charges (Phys. Rev. B 89, 195205) in the crystal's calculated static permittivity. Bader charges are from critic2, with the smooth valence density summed in the whole density's basins, so they can differ from all-electron ones. The warm-ups start from neutral atoms' density, which in a charged cell draws a harmless warning from VASP's mixer (BRMIX).", "definitions": "A positive shift is to a higher binding energy. It's that between two peaks of one sample, with one Fermi level, in the limit of few defects. A defect that moves the Fermi level also moves all the peaks together, which isn't counted. A charged defect's own potential is counted, with no screening by free carriers or by a nearby defect of the other sign. The initial-state part is from the Kohn–Sham core level in the ground state, and the screening part is the rest, which is negative where the electrons screen the hole better than at the reference. The final state is the one that an SCF with a closed shell reached, and there are no satellites, widths or intensities. Few atoms lie beside a dilute defect, so a shift doesn't show that its peak could be seen. A small v is a vacancy.", "lab_check": "This method missed its lab check, whose mark was a mean miss of 25%. On 36 shifts of a host's atom with one or two known bonds changed, r²SCAN's mean miss was 0.63 eV, or 56% of the measured shifts' mean size (59% in HSE06 and 52% in PBEsol). Of the 34 that were measured at 0.3 eV or more, it gave 33 the right sign and 1 almost no shift, but it gave the smaller shift of Si–H in silicon the wrong sign. All are lines of O, C, Si, Ge or As, so no metal's line was checked, and none was measured at a lone defect in a bulk crystal. They are of the same bond at a surface, at an interface or in a film, where its strain, screening and charge differ. Our shift was too large in 13 of the 14 where our defect was charged (mostly O–H), and too small in 15 of the 22 where it was neutral. On 6 shifts between two forms of a guest, mostly in heavily doped or implanted samples, r²SCAN's mean miss was 2.55 eV (89%), with every sign right. Most of that miss is from two shifts in SiO₂ between forms of opposite charge, which it made about 2.5 times too large.", "known_error": "In our tests in r²SCAN, a cell about twice as large moved 35 shifts at 16 charged defects by a mean 0.02 eV (1.5% of their mean size) and at most 0.08, and 12 shifts at 6 neutral ones by a mean 0.04 eV (6%) and at most 0.15, at a deep defect in silicon. A cutoff of 600 eV with harder PAW files for the light elements moved 20 shifts by a mean 0.01 eV (0.7%). Like atoms' core levels in the perfect cells differ by up to 0.04 eV, and mostly by under 0.01, so a shift of under 0.1 eV means little. Searching 61 defects again, with three times the random moves, found a lower state at 7 of their 183 stable charges (4%).", "notes": ["With one k-point, atoms that should be alike beside a deep defect in silicon can differ in their places and shifts, and the most shifted of them is the one given. This host's narrow gap probably gives it the same error.", "In our tests on a few gas molecules, the frozen core of this PAW file for S made S 2p shifts about 6% larger than all-electron ΔSCF's in PySCF."], "lines": [{"line": "Ga 2p", "atom": "Ga1", "which": "the defect's own Ga", "neighbours_in_r²SCAN": "3 Ge at 2.42 Å and 1 S at 2.60 Å", "Bader_charge_in_r²SCAN_e": 0.47, "against": "the line of Ga_Ge(-1) in the same crystal", "note": "With the hole the lowest empty level lies only 0.14 eV in PBEsol above the highest filled one, at this k-point. So some charge may have fallen towards that hole, or another final state may lie close by, and this shift is less sure.", "shift_eV": {"r²SCAN": 1.03, "HSE06": 1.07, "PBEsol": 0.92}, "agreement_between_methods": "The three methods agree on the sign. They span 0.15 eV, or 15% of their mean size.", "parts_in_r²SCAN_eV": {"initial_state": 0.89, "screening": 0.14}, "alignment_and_images_included_in_r²SCAN_eV": 0.3, "reference_sites_in_r²SCAN": [{"neighbours": "4 Ge at 2.42 to 2.43 Å", "Bader_charge_e": 0.34}]}, {"line": "S 2p", "atom": "S2", "which": "the defect's own S", "neighbours_in_r²SCAN": "3 Ge at 2.48 to 2.49 Å and 1 Ga at 2.60 Å", "Bader_charge_in_r²SCAN_e": -0.8, "against": "the line of S_Ge(0) in the same crystal", "note": "With the hole the lowest empty level lies only 0.20 eV in r²SCAN above the highest filled one, at this k-point, and the far atoms feel only part of the charge that they do of a hole in the perfect crystal (72% in r²SCAN). So some charge may have fallen towards that hole, or another final state may lie close by, and this shift is less sure.", "shift_eV": {"r²SCAN": 0.83, "HSE06": 0.86}, "no_value": {"PBEsol": "With the core hole, the far atoms feel about half of the usual charge or less, by a rough test of ours. So unless a filled defect level is only polarised, the valence band may have given the defect much of an electron, leaving a hole spread over the cell, whose energy this cell can't give."}, "agreement_between_methods": "The two methods agree on the sign. They span 0.03 eV, or 4% of their mean size.", "parts_in_r²SCAN_eV": {"initial_state": 0.9, "screening": -0.07}, "alignment_and_images_included_in_r²SCAN_eV": 0.14, "reference_sites_in_r²SCAN": [{"neighbours": "3 Ge at 2.38 Å", "Bader_charge_e": -0.79}]}, {"line": "Ge 2p", "atom": "Ge8", "which": "the Ge whose bonds the defect changes most, or one of several such, which is on or near a site of its own, 2.5 Å from the nearest part of the defect", "neighbours_in_r²SCAN": "3 Ge at 2.45 to 2.47 Å and 1 S at 2.49 Å", "Bader_charge_in_r²SCAN_e": 0.23, "against": "the line of Ge in the perfect crystal", "note": "With the hole the lowest empty level lies only 0.09 eV in r²SCAN above the highest filled one, at this k-point, and the far atoms feel only part of the charge that they do of a hole in the perfect crystal (67% in r²SCAN). So some charge may have fallen towards that hole, or another final state may lie close by, and this shift is less sure.", "shift_eV": {"r²SCAN": 0.82, "HSE06": 0.94}, "no_value": {"PBEsol": "With the core hole, the far atoms feel about half of the usual charge or less, by a rough test of ours. So unless a filled defect level is only polarised, the valence band may have given the defect much of an electron, leaving a hole spread over the cell, whose energy this cell can't give."}, "agreement_between_methods": "The two methods agree on the sign. They span 0.12 eV, or 14% of their mean size.", "parts_in_r²SCAN_eV": {"initial_state": 0.84, "screening": -0.02}, "alignment_and_images_included_in_r²SCAN_eV": 0.15, "reference_sites_in_r²SCAN": [{"neighbours": "4 Ge at 2.45 Å", "Bader_charge_e": 0.0}]}], "structure_in_r²SCAN": {"shape": "One Ga lies on a 4-fold site of Ge, with 3 Ge at 2.42 Å and 1 S at 2.60 Å. One S lies on a 4-fold site of Ge, with 3 Ge at 2.48 to 2.49 Å and 1 Ga at 2.60 Å. Those two atoms are 2.60 Å apart.", "largest_force_eV_per_Å": 0.03, "triplet_above_the_closed_shell_at_this_structure_and_k_point_eV": 0.58, "references": {"Ga_Ge(-1)": "One Ga lies on a 4-fold site of Ge, with 4 Ge at 2.42 to 2.43 Å.", "S_Ge(0)": "One S lies between the sites, with 3 Ge at 2.38 Å. A 4-fold site of Ge is empty, 1.08 Å from the S."}, "primitive_cell_Å": ["0.0000 2.8289 -2.8289", "-2.8285 -2.8288 0.0000", "0.0000 2.8289 2.8289"], "supercell_matrix": [[3, 6, 3], [3, 0, 3], [3, 0, -3]], "nearest_image_Å": 17}, "run_times": ["r²SCAN relaxation in VASP, with core levels and a triplet's single point, 3 runs (216 atoms): 1,368 to 2,221 s each on 16 vCPUs (AMD EPYC, Intel Xeon).", "r²SCAN relaxation of the perfect cell in VASP, with core levels (216 atoms): 403 s on 16 vCPUs (AMD EPYC).", "r²SCAN single point in VASP, and its Bader charges in critic2, 4 runs (216 atoms): 734 to 1,285 s each on 16 vCPUs (AMD EPYC, Intel Xeon).", "r²SCAN single points without a core hole and with each, in VASP, from a semilocal warm-up, 5 runs (216 atoms): 935 to 1,447 s each on 16 vCPUs (AMD EPYC, Intel Xeon).", "HSE06 single point without a core hole, in VASP, from a semilocal warm-up, 6 runs (216 atoms): 1,335 to 2,392 s each on 16 vCPUs (AMD EPYC, Intel Xeon).", "HSE06 single point with a core hole, in VASP, from a semilocal warm-up, 6 runs (216 atoms): 1,590 to 3,515 s each on 16 vCPUs (AMD EPYC, Intel Xeon).", "PBEsol single points without a core hole and with each, in VASP, from a semilocal warm-up, 5 runs (216 atoms): 379 to 1,048 s each on 16 vCPUs (AMD EPYC, Intel Xeon).", "PBEsol single point without a core hole, in VASP, from a semilocal warm-up (216 atoms): 180 s on 16 vCPUs (AMD EPYC)."]}